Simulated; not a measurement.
{"formula": "ZrPd8", "space_group": "I4/mmm", "property": "Bader charges", "method": {"name": "r²SCAN, with Bader's analysis of the density", "program": "our DFT code", "known_error": "In our tests on over 100 crystals, our DFT code's and VASP's mean charges of an element differed by 0.01 e in the median, and by about 0.3 e at most, in perchlorates, where our DFT code's match a calculation with all the electrons."}, "notes": ["Sites are numbered by element in the order of the structure's list, and are given only where an element's atoms differ by 0.05 e or more.", "A Bader charge is not an oxidation state: in a salt it's usually smaller, and in an alloy it also counts how the atoms share the space.", "Our own script averages the atoms' charges, and gives any maximum of the density on a bond between two like atoms of a non-metal or metalloid to those atoms.", "Electrons between the atoms, as in an electride, count as an atom's unless the density has a maximum there."], "values": {"mean_charges_e": {"Zr": 1.86, "Pd": -0.23}, "charges_of_unlike_sites_e": {"Pd1": -0.28, "Pd2": -0.18}, "mean_basin_volumes_Å3": {"Zr": 12.0, "Pd": 15.8}}, "structure": {"cell": {"a": 8.375, "c": 3.957}, "sites": [["Zr", "2a", 0, 0, 0], ["Pd", "8h", 0.3333, 0.3333, 0], ["Pd", "8i", 0.3324, 0, 0]], "relaxed_in": "r²SCAN", "starting_structure": "a calculated one, made by putting other elements into a structure from the Materials Project or the Crystallography Open Database and relaxing it with the learned potential PET-OMat"}, "ground_state": {"method": "r²SCAN", "program": "our DFT code", "energy_above_hull_meV_per_atom": 0, "magnetic_order": "none"}, "run_times": {"this_property": ["Our DFT code, r²SCAN single point with Bader charges (9 atoms, 648 k-points): 29 s on 4 vCPUs (AMD EPYC)."]}}